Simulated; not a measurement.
{"formula": "LaTiSbO6", "space_group": "P312", "property": "refractive index and optical absorption", "method": {"name": "r²SCAN by independent particles, moved to HSE06's gap, without excitons, local fields, phonons or spin–orbit coupling", "program": "dft", "known_error": "In our tests on 54 crystals with direct gaps over 1.2 eV, it missed the refractive index measured below the gap by 3% on average, while Abbe numbers were about a quarter too high, and absorption near the edge was often only half the measured."}, "notes": ["If p, d or f levels of Sb form a band edge, spin–orbit coupling mixes them, which can brighten a weak or forbidden transition, though not one that parity forbids, and can shrink the spread between polarisations. r²SCAN misplaces the f levels of La, so the transitions from or to them are unreliable.", "The onsets share the error of HSE06's gap. In our tests on 35 oxides of early transition metals to which it gave over 4 eV, HSE06's gap was always wider than the measured one, mostly an edge of absorption, by 1.0 eV on average.", "The remaining notes are on the crystal's structure and ground state.", "In a wide-gap oxide of Ti, V, Nb, Ta, Mo or W, the gap in r²SCAN is typically 0 to 15% below the measured edge of absorption, by our tests."], "caution": "The crystal's structure or ground state is in some doubt; see the notes after the results.", "values": {"refractive_index_at_long_wavelengths": 1.99, "electronic_permittivity": 3.95, "refractive_index_at_589_nm": 2.03, "refractive_index_at_589_nm_by_polarisation": {"across c": 2.05, "along c": 1.98}, "birefringence_at_long_wavelengths": 0.064, "birefringence_at_589_nm": 0.07, "abbe_number": 32, "onset_of_direct_absorption_at_1_per_μm_eV": 5.08, "onset_above_band_gap_eV": 0.38, "onset_of_direct_absorption_at_10_per_μm_eV": 5.16, "direct_absorption_at_589_nm_per_μm": 0, "efficiency_of_an_ideal_solar_cell_0.5_μm_thick_by_direct_absorption_percent": 0.0}, "structure": {"cell": {"a": 5.225, "c": 5.187}, "sites": [["La", "1a", 0, 0, 0], ["Ti", "1d", "1/3", "2/3", 0.5], ["Sb", "1f", "2/3", "1/3", 0.5], ["O", "6l", 0.0019, 0.3754, 0.289]], "relaxed_in": "r²SCAN", "starting_structure": "a calculated one from the Materials Project"}, "ground_state": {"method": "r²SCAN", "program": "dft", "energy_above_hull_meV_per_atom": 8, "magnetic_order": "none"}, "notes_on_the_results": {"notes": ["Every transition is moved up by 1.25 eV, which makes the least direct gap 4.84 eV, as in HSE06. The band gap in HSE06 is 4.69 eV, and without phonons nothing is absorbed between the two.", "The transition across r²SCAN's least direct gap, at Γ, is weak: its Kane energy 2|p|²/m is 0.03 eV, as a mean over polarisations (0.00 across c and 0.09 along c). The first transition at that point whose mean Kane energy is 1 eV or more lies 0.71 eV higher.", "Some polarisation reaches 1 per μm at 4.97 eV, and at 5.09 eV all of them do, a spread of 0.12 eV. By axis, it is first reached at 4.97 eV across c and 5.09 eV along c. In between, the strongest absorption falls back to 1.1 per μm, at 5.06 eV.", "Up to 12 eV, the mean ε₂, smoothed, has peaks of 4.5 at 6.0 eV and 6.2 at 8.1 eV.", "The remaining notes are on the crystal's structure and ground state.", "The crystal lies 8 meV per atom above another structure of this formula, one built by analogy with a form of LaTiTaO₆, in space group Pna2_1."]}, "run_times": {"this_property": ["HSE06 single point with band energies (9 atoms, 4×4×4 k-mesh, bands at 2 k-points): 15 s on 16 vCPUs (Intel Xeon).", "r²SCAN single point with independent-particle optics, 2 runs (9 atoms, 150 k-points): 11 s (1 k-point for the optics, 34 empty bands) and 2.2 min (45 empty bands) on 4 vCPUs (AMD EPYC).", "Together these used 13 vCPU-minutes."]}}